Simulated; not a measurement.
{"formula": "RbCd(NO2)3", "space_group": "R3", "property": "band gap", "method": {"name": "HSE06, without phonons or spin–orbit coupling, but for the values that name the coupling", "program": "dft"}, "notes": ["The nitrite ion also absorbs light near 3.5 eV, by an excitation within the ion, which a band gap leaves out (in water at 354 nm: Holliman et al., 2017, Sci. Rep. 7, 11105).", "Coordinates of k are in the reciprocal axes of the conventional cell."], "caution": "The crystal's structure or ground state is in some doubt; see the notes after the results.", "values": {"band_gap_eV": 4.19, "gap_type": "direct", "valence_top_at": "zone-boundary point k = (0.5, 0, 0.5)", "conduction_bottom_at": "zone-boundary point k = (0.5, 0, 0.5)", "least_direct_gap_eV": 4.19, "band_gap_with_spin_orbit_eV": 4.18}, "structure": {"cell": {"a": 7.627, "c": 9.189}, "sites": [["Rb", "3a", 0, 0, 0], ["Cd", "3a", 0, 0, 0.4649], ["N", "9b", 0.1719, 0.3877, 0.3082], ["O", "9b", 0.0032, 0.2339, 0.2833], ["O", "9b", 0.1091, 0.7329, 0.4137]], "relaxed_in": "r²SCAN", "starting_structure": "a measured one from the Crystallography Open Database"}, "ground_state": {"method": "r²SCAN", "program": "dft", "energy_above_hull_meV_per_atom": 98, "band_gap_eV": 2.73, "magnetic_order": "none"}, "notes_on_the_results": {"notes": ["The valence bands are as high at Γ, to within 0.01 eV.", "The conduction bands are as low at a point near k = (0.29, 0.23, 0.68), to within 0.01 eV.", "The gap with spin–orbit coupling is HSE06's, less the 0.01 eV that the coupling takes from the gap in r²SCAN on this structure.", "In r²SCAN the coupling makes the gap indirect.", "The remaining notes are on the crystal's structure and ground state.", "Learned potentials relaxed some other structures of this formula and put them higher, and DFT didn't calculate them, so one may still be lower."], "on_the_method": {"known_error": "In our tests on crystals other than halides to which it gave 4 to 6 eV, HSE06 missed 14 measured band gaps by 0.4 eV on average, nearly always too narrow, and 28 edges of absorption by as much, either way."}}, "run_times": {"this_property": ["HSE06 single point with band energies (11 atoms, 54 k-points, bands at 3 k-points): 20 s on 16 vCPUs (AMD EPYC).", "r²SCAN+SOC single point with band energies (11 atoms, 54 k-points, with a search for the band edges over many further k-points): 24 s on 16 vCPUs (AMD EPYC).", "Together these used 12 vCPU-minutes.", "Of these, the runs added for a study of the band edges with spin–orbit coupling (methods run: r²SCAN+SOC) used 6.4 vCPU-minutes.", "A calculation may also rest on runs that weren't added for it."]}}